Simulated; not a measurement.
{"formula": "Sr2Cu3O2Se2", "space_group": "I4/mmm", "property": "Bader charges", "method": {"name": "r²SCAN, with Bader's analysis of the density", "program": "our DFT code", "known_error": "In our tests on over 100 crystals, our DFT code's and VASP's mean charges of an element differed by 0.01 e in the median, and by about 0.3 e at most, in perchlorates, where our DFT code's match a calculation with all the electrons."}, "notes": ["Sites are numbered by element in the order of the structure's list, and are given only where an element's atoms differ by 0.05 e or more.", "A Bader charge is not an oxidation state: in a salt it's usually smaller, and in an alloy it also counts how the atoms share the space.", "Our own script averages the atoms' charges, and gives any maximum of the density on a bond between two like atoms of a non-metal or metalloid to those atoms.", "Electrons between the atoms, as in an electride, count as an atom's unless the density has a maximum there."], "caution": "The crystal's structure or ground state is in some doubt; see the notes after the results.", "structure": {"cell": {"a": 3.968, "c": 19.05}, "sites": [["Sr", "4e", 0, 0, 0.4133], ["Cu", "2a", 0, 0, 0], ["Cu", "4d", 0, 0.5, 0.25], ["O", "4c", 0, 0.5, 0], ["Se", "4e", 0, 0, 0.1706]], "relaxed_in": "r²SCAN", "starting_structure": "a calculated one from the Alexandria database"}, "values": {"mean_charges_e": {"Sr": 1.54, "Cu": 0.56, "O": -1.32, "Se": -1.06}, "charges_of_unlike_sites_e": {"Cu1": 0.97, "Cu2": 0.36}, "mean_basin_volumes_Å3": {"Sr": 16.8, "Cu": 12.6, "O": 12.7, "Se": 26.6}}, "ground_state": {"method": "r²SCAN", "program": "our DFT code", "energy_above_hull_meV_per_atom": 0, "magnetic_order": "antiferromagnetic"}, "notes_on_the_results": {"notes": ["The remaining notes are on the crystal's structure and ground state.", "Only some starts reach its moments, and DFT often gives such a metal moments that the real one lacks, so this one's may not be real."]}, "run_times": {"this_property": ["Our DFT code, r²SCAN single point with Bader charges (18 atoms, 336 k-points, spin-polarised): 90 s on 16 vCPUs (AMD EPYC)."]}}